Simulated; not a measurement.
{"formula": "MoIr", "space_group": "P4/mmm", "property": "electric field gradients and quadrupole couplings", "method": {"name": "r²SCAN", "program": "our DFT code", "known_error": "In our tests on 74 crystals, 83 quadrupole couplings of various elements lay typically 10% from the measured ones, and within 25% four times in five, though small ones can be far off."}, "notes": ["The gradients are for atoms at rest. Vzz is the tensor's principal value of largest size. A coupling is the size of eQVzz/h, for the isotope's tabulated quadrupole moment Q (Stone, IAEA, INDC(NDS)-0833, 2021). The gradients are calculated with harder PAW data than usual, which can change the gradients at elements other than Ir by about a tenth.", "Spin–orbit coupling is left out, which can move the gradients at and beside Ir. In our tests it moved some heavy elements' by next to nothing, and Bi's in Bi₂Se₃ by over half.", "The gradient at Ir is less sure than the known error says. In our repeats of gradients over 0.3 × 10²¹ V/m² that passed our other checks, our DFT code's and VASP's sizes differed by over a quarter at 17 of 48 sites of Ni and 12 of 44 of Ir, against 4% of all others."], "caution": "Some of these results are doubtful; see the notes after them.", "structure": {"cell": {"a": 2.751, "c": 3.897}, "sites": [["Mo", "1a", 0, 0, 0], ["Ir", "1d", 0.5, 0.5, 0.5]], "relaxed_in": "r²SCAN", "starting_structure": "a calculated one from the Alexandria database"}, "values": {"sites": {"Mo": {"Vzz_1e21_V_per_m2": 1.12, "asymmetry": 0.0, "isotope": "95Mo", "quadrupole_coupling_size_MHz": 0.598, "highest_NQR_line_MHz": 0.179}}}, "ground_state": {"method": "r²SCAN", "program": "our DFT code", "energy_above_hull_meV_per_atom": 22, "magnetic_order": "none"}, "notes_on_the_results": {"notes": ["At Ir, a coarser mesh of k-points changes the gradient by 10%.", "By Löwdin's projections, Ir's d orbitals hold 7.86 electrons, and dxy + dx²−y² − (dxz + dyz)/2 − dz² is +0.01, with z along the axis of Vzz. These counts move charge from anions to cations, so they compare only between sites with like neighbours, and to about 0.03 electron. A positive imbalance makes Vzz more positive, but uneven p orbitals, which aren't counted, often outweigh it.", "At Mo, a coarser mesh of k-points may change the gradient by up to a quarter, or by 0.04 × 10²¹ V/m² where it is small.", "The remaining notes are on the crystal's structure and ground state.", "The crystal lies 22 meV per atom above another structure of this formula, a measured one (COD 1523679) in space group Pmma."]}, "run_times": {"this_property": ["Our DFT code, r²SCAN single point with electric field gradients, 2 runs (2 atoms, 800 eV cutoff): 21 s (13,230 k-points) and 48 s (32,000 k-points) on 4 vCPUs (AMD EPYC).", "Our DFT code, r²SCAN single point (2 atoms, 6,936 k-points): 5 s on 4 vCPUs (AMD EPYC).", "Together these used 4.9 vCPU-minutes."]}}